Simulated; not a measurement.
{"formula": "BaYCuCoO5", "space_group": "P4mm", "property": "relaxed structure and formation energy", "method": {"name": "r²SCAN+U (U = 3 eV on Cu and 2.3 eV on Co)", "program": "dft", "known_error": "On oxides, oxysalts and halides of mono- and divalent Cu in our tests, each left out of the fit of its elements' energies, it missed measured formation enthalpies by 0.02 eV per atom on average. Its competing phases and elements may have used one too. Put on one zero, their energies agreed within 0.13 meV per atom in nine of ten, but about one magnetic run in fifty ended in another state."}, "notes": ["A learned potential took the relaxation's first steps, and DFT finished it. No distortion of lower symmetry was looked for, except any that an order of spins or orbitals brings, so the crystal may be unstable against one.", "The hull is built from a list of measured and predicted phases of these elements, in the same method. Most of those were relaxed by a learned potential and then loosely by DFT, which in a few left the potential's cell as it was.", "The energies of the metals with a U, and of O₂, F₂ and Cl₂, each have a shift that is fitted to measured formation enthalpies.", "A label such as O1 counts that element's sites, in the structure's order.", "The relaxed crystal is itself among the listed phases, one from the Materials Project.", "Its gap is called direct or indirect in the zone of the magnetic cell, which is twice as large as the crystal's primitive cell and folds its bands.", "In our tests on ten oxides and oxychlorides of divalent Cu, the gap in r²SCAN with a U missed measured ones by 0.4 eV on average, and was from 1.0 too narrow to 0.4 too wide.", "r²SCAN+U can choose the wrong magnetic order, or give one to a crystal that really has none.", "Where Cu is beyond divalent, the gap and the moments can be false: r²SCAN with a U gave both to LaCuO₃, whose films are paramagnetic metals (Wang et al., arXiv:2504.07369, 2025)."], "caution": "Some of these results are doubtful; see the notes after them.", "values": {"formation_energy_eV_per_atom": -2.319, "energy_above_hull_meV_per_atom": 0, "band_gap_eV": 1.14, "gap_is_direct": false, "least_direct_gap_eV": 1.58, "density_g_per_cm3": 6.23, "volume_Å3_per_atom": 12.7, "magnetic_order": "antiferromagnetic", "kind_of_order_is_decided_in_this_method": true, "net_moment_μB_per_formula_unit": 0.0, "dimensions_of_bonding": 3, "is_polar": true, "nearest_neighbours_Å": {"Co–O": 1.78, "Cu–O": 1.94, "Y–O": 2.36, "Ba–O": 2.76}, "neighbours": {"Ba": "12 O (4 at 2.76, 4 at 2.90 and 4 at 3.28 Å) [distorted BaO₁₂ cuboctahedron]", "Y": "8 O (4 at 2.36 and 4 at 2.43 Å) [YO₈ cube]", "Cu": "5 O (4 at 1.94 and 1 at 2.35 Å) [CuO₅ square pyramid]", "Co": "5 O (1 at 1.78 and 4 at 2.00 Å) [CoO₅ square pyramid]", "O1": "1 Co at 1.78 Å, 1 Cu at 2.35 Å (Co–O–Cu 180°) and 4 Ba at 2.76 Å", "O2": "2 Cu at 1.94 Å (170° apart), 2 Y at 2.43 Å and 2 Ba at 2.90 Å", "O3": "2 Co at 2.00 Å (150° apart), 2 Y at 2.36 Å and 2 Ba at 3.28 Å"}, "shortest_distances_of_other_pairs_Å": {"Y–Cu": 3.19, "Y–Co": 3.31, "Ba–Cu": 3.39, "Ba–Co": 3.46, "Cu–Co": 3.51, "Ba–Y": 3.64, "Ba–Ba": 3.87, "Y–Y": 3.87, "Cu–Cu": 3.87, "Co–Co": 3.87}, "lowest_mixture_of_other_formulas": [{"formula": "BaY2CuO5", "space_group": "Pnma", "share_of_atoms": 0.5, "formation_energy_eV_per_atom": -3.066, "structure_is_from": "the Materials Project"}, {"formula": "Co3O4", "space_group": "Fd-3m", "share_of_atoms": 0.194, "formation_energy_eV_per_atom": -1.309, "structure_is_from": "the Materials Project"}, {"formula": "BaCoO3", "space_group": "P6_3/mmc", "share_of_atoms": 0.139, "formation_energy_eV_per_atom": -1.956, "structure_is_from": "the Materials Project"}, {"formula": "BaCuO2", "space_group": "Cmcm", "share_of_atoms": 0.111, "formation_energy_eV_per_atom": -1.914, "structure_is_from": "the Materials Project"}, {"formula": "CuO", "space_group": "P4_2/mmc", "share_of_atoms": 0.056, "formation_energy_eV_per_atom": -0.803, "structure_is_from": "the Materials Project"}], "energy_above_that_mixture_meV_per_atom": -2}, "structure": {"cell": {"a": 3.869, "c": 7.636}, "sites": [["Ba", "1a", 0, 0, 0], ["Y", "1a", 0, 0, 0.4768], ["Cu", "1b", 0.5, 0.5, 0.2621], ["Co", "1b", 0.5, 0.5, 0.7216], ["O", "1b", 0.5, 0.5, 0.9545], ["O", "2c", 0.5, 0, 0.2834], ["O", "2c", 0.5, 0, 0.653]], "relaxed_in": "r²SCAN+U (U = 3 eV on Cu and 2.3 eV on Co)", "before_relaxation": {"source": "a calculated one from the Alexandria database", "space_group": "P4mm", "cell": {"a": 3.905, "c": 7.801}, "sites": [["Ba", "1a", 0, 0, 0], ["Y", "1a", 0, 0, 0.4758], ["Cu", "1b", 0.5, 0.5, 0.2592], ["Co", "1b", 0.5, 0.5, 0.716], ["O", "1b", 0.5, 0.5, 0.9452], ["O", "2c", 0.5, 0, 0.2769], ["O", "2c", 0.5, 0, 0.6431]]}}, "notes_on_the_results": {"notes": ["The formation energy is relative to bcc Ba, hcp Y (ferromagnetic in r²SCAN, unlike the real metal; the moments lower it by about 40 meV per atom), Cu's fitted energy, Co's fitted energy and O₂'s fitted energy.", "Another structure of this formula, one from the Materials Project in space group P4/nmm, lies 5 meV per atom above the crystal, which counts as a tie, and has nearly the same volume.", "Occupations of the d shells' natural orbitals, out of 1 for each spin, with U = 2.3 eV on Co and 3 eV on Cu: Cu, majority 1.00 × 3, 0.98, 0.97 and minority 1.00 × 3, 0.96, 0.44; Co, majority 1.00 × 3, 0.98 × 2 and minority 1.00, 0.37, 0.23 × 3.", "The electrons with a U may settle in several states, and this is the lowest that a search found in this cell."]}, "run_times": {"relaxation_and_ground_state": ["The learned potential PET-OMat, first guess at the structure, which DFT may not use (9 atoms): 8 s on 4 vCPUs (AMD EPYC).", "r²SCAN+U single point, 19 runs: from 8 s (9 atoms, 216 k-points, light settings) to 85 s (18 atoms, 108 k-points, spin-polarised, light settings) on 4 vCPUs (AMD EPYC), summing to 11 min.", "r²SCAN+U single point, 5 runs (spin-polarised): from 18 s (18 atoms, 144 k-points, light settings) to 1.7 min (36 atoms, 54 k-points, light settings) on 16 vCPUs (AMD EPYC), summing to 3.5 min.", "r²SCAN+U search for the lowest filling of the orbitals, 2 runs (spin-polarised, light settings): 12 s (18 atoms, 16 k-points) and 46 s (9 atoms, 32 k-points) on 4 vCPUs (AMD EPYC).", "r²SCAN+U relaxation, 2 runs (spin-polarised): 20 s (18 atoms, 36 k-points, 7 steps) and 24 s (9 atoms, 384 k-points, 8 steps) on 16 vCPUs (AMD EPYC).", "r²SCAN+U relaxation (9 atoms, 384 k-points, 7 steps): 46 s on 4 vCPUs (AMD EPYC).", "r²SCAN+U single point with band energies, 3 runs (18 atoms, 200 k-points, spin-polarised): from 20 s (bands at 8 k-points) to 35 s (bands at 52 k-points) on 16 vCPUs (AMD EPYC), summing to 76 s.", "Together these used 2.3 vCPU-hours."]}}